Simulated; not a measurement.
{"formula": "Ag4Ni3Sb2O10", "space_group": "C2/m", "property": "lattice thermal conductivity", "of": {"temperature_K": 300}, "method": {"name": "the phonons' Boltzmann equation with three-phonon, four-phonon and isotope scattering but none by spins, and wave-like tunnelling between branches, on forces from r²SCAN+U", "program": "The DFT code, phono3py 4.13 and FourPhonon 1.3, with our own scripts for the force constants", "known_error": "In our test of r²SCAN near 300 K on 44 crystals that are bonded in three dimensions, it lay typically 13% above single crystals' measured values and 50% above polycrystals', and one in ten was off by a factor of 2. None of those was a metal or a magnet, or held hydrogen."}, "notes": ["The conductivity is a mean over directions, for the perfect lattice as it is at 0 K, whether or not that survives to this temperature.", "The force constants were fitted to the forces in 38 randomly displaced supercells, with Born charges found by perturbation theory with PBEsol+U, on the crystal as relaxed in that, with a U of 6.2 eV on Ni.", "The strongest bonds set the cubic forces' share, which says little of a loosely held atom.", "The carriers' medians are weighted by the heat that each mode carries, and that of the free path needn't be the product of the other two. These medians follow whichever modes still carry the heat, so more scattering can raise them.", "Branches are counted from the lowest at each wavevector.", "The phonons' mesh has 378 wavevectors, and a listed mode's share of the heat is that of all its equivalent wavevectors together. The modes nearest Γ also stand for the longer waves that the mesh misses, so their shares, and those of the lowest frequencies, depend on the mesh. The four-phonon rates are sampled at random, so the lifetime and share of a mode that is scattered mostly that way can be far off.", "Tunnelling between branches is in the conductivity, and is left out of the shares of the heat and of the medians.", "The crystal is taken as perfectly ordered, and any mixing of its elements on one kind of site, as in a solid solution, would usually lower the conductivity, and greatly if their masses differ widely.", "An element's sites are numbered in the order in which the structure lists them.", "The heat capacity and the diffusivity too are the vibrations' alone.", "Wavevectors q are in the reciprocal axes of the conventional cell.", "The values leave out spin–orbit coupling.", "The remaining notes are on the crystal's structure and ground state.", "In our tests on oxides of divalent Mn or Ni, the gap in r²SCAN with a U was mostly too narrow, by up to 1.8 eV.", "r²SCAN+U can choose the wrong magnetic order, or give one to a crystal that really has none."], "caution": "Some of these results are doubtful; see the notes after them.", "structure": {"cell": {"a": 5.312, "b": 15.271, "c": 6.505, "beta": 105.9}, "sites": [["Ag", "4g", 0, 0.1002, 0], ["Ag", "4g", 0, 0.3019, 0], ["Ni", "2c", 0, 0, 0.5], ["Ni", "4h", 0, 0.1999, 0.5], ["Sb", "4h", 0, 0.3992, 0.5], ["O", "4i", 0.3996, 0, 0.6651], ["O", "8j", 0.1065, 0.3039, 0.334], ["O", "8j", 0.1238, 0.1, 0.3352]], "relaxed_in": "r²SCAN+U (U = 2.4 eV on Ni)", "starting_structure": "a guess, made by putting other elements into another crystal's structure, and relaxing or resizing it with learned potentials"}, "values": {"conductivity_W_per_m_K": 14, "conductivity_by_axis_W_per_m_K": {"a": 11, "b": 10, "c": 19}, "principal_conductivities_W_per_m_K": [10, 11, 20], "isotopically_pure_conductivity_W_per_m_K": 14, "conductivity_in_100_nm_grains_W_per_m_K": 7.3, "conductivity_by_axis_within_one_100_nm_grain_W_per_m_K": {"a": 7.0, "b": 5.7, "c": 8.9}, "frequency_below_which_heat_is_carried_in_100_nm_grains_cm-1": {"50%": 101, "90%": 224}, "percent_of_heat_by_the_lowest_three_branches_in_100_nm_grains": 37, "lattice_thermal_diffusivity_mm2_per_s": 5.6, "isochoric_heat_capacity_MJ_per_m3_K": 2.44, "heat_carriers": {"median_free_path_nm": 110, "median_speed_km_per_s": 3.2, "median_lifetime_ps": 36, "percent_of_heat_capacity_that_carries_half_the_heat": 0.82}, "frequency_below_which_heat_is_carried_cm-1": {"50%": 48, "90%": 186}, "percent_of_heat_by_frequency_cm-1": {"0 to 25": 15, "25 to 50": 38, "50 to 75": 11, "75 to 100": 6, "100 to 125": 11, "125 to 150": 6, "150 to 175": 2, "175 to 200": 3, "200 to 225": 3, "225 to 250": 2, "over 250": 4}, "percent_of_heat_by_branch": {"1": 34, "2": 20, "3": 8, "4": 2, "5": 1, "6": 1, "7 to 57": 35}, "modes_that_carry_the_most_heat": [{"branch": 1, "at": "q = (1/9, 0, 0)", "equivalent_wavevectors": 2, "frequency_cm-1": 15, "speed_km_per_s": 5.3, "lifetime_ps": 180, "percent_of_heat": 6.0}, {"branch": 1, "at": "q = (1/9, 1/3, 0)", "equivalent_wavevectors": 4, "frequency_cm-1": 18, "speed_km_per_s": 4.8, "lifetime_ps": 110, "percent_of_heat": 5.2}, {"branch": 2, "at": "q = (1/9, 1/3, −1/7)", "equivalent_wavevectors": 4, "frequency_cm-1": 35, "speed_km_per_s": 4.7, "lifetime_ps": 67, "percent_of_heat": 3.0}, {"branch": 2, "at": "q = (0, 1/3, 1/7)", "equivalent_wavevectors": 4, "frequency_cm-1": 37, "speed_km_per_s": 3.4, "lifetime_ps": 98, "percent_of_heat": 2.4}, {"branch": 3, "at": "q = (0, 0, 1/7)", "equivalent_wavevectors": 2, "frequency_cm-1": 51, "speed_km_per_s": 6.5, "lifetime_ps": 33, "percent_of_heat": 1.7}, {"branch": 3, "at": "q = (0, 1/3, 0)", "equivalent_wavevectors": 2, "frequency_cm-1": 38, "speed_km_per_s": 4.1, "lifetime_ps": 83, "percent_of_heat": 1.7}, {"branch": 1, "at": "q = (2/9, 1/3, −1/7)", "equivalent_wavevectors": 4, "frequency_cm-1": 31, "speed_km_per_s": 4.2, "lifetime_ps": 56, "percent_of_heat": 1.6}, {"branch": 1, "at": "q = (1/9, 2/3, −1/7)", "equivalent_wavevectors": 4, "frequency_cm-1": 40, "speed_km_per_s": 4.5, "lifetime_ps": 48, "percent_of_heat": 1.6}], "heat_capacity_weighted_anharmonic_linewidth_percent_of_frequency": 1.3, "cubic_forces_at_classical_thermal_displacements_percent_of_harmonic": 16, "four_phonon_percent_of_heat_carrying_phonons_scattering": 16, "tunnelling_percent_of_conductivity": 3}, "ground_state": {"method": "r²SCAN+U", "program": "dft", "energy_above_hull_meV_per_atom": 0, "magnetic_order": "antiferromagnetic"}, "notes_on_the_results": {"notes": ["The direction of the lowest principal value lies along b.", "The forces are those of the antiferromagnetic state that was calculated, at 0 K. Its spins then have less symmetry than the crystal, so the fit averages the force constants over their domains, and misses the harmonic forces by 0.6%. Heat that the spins carry is left out, and so is their scattering of phonons. That scattering would lower the lattice's part, above all where the spins are disordered. In our test at 300 K, MnF₂, MnO and MnTe, and NiO and Fe₂O₃ with a U, came out at 0.7 to 1.4 times their measured conductivities, but Cr₂O₃ at 3.4 times.", "The conductivity would be 39% higher without four-phonon scattering, and unchanged in the relaxation-time approximation. The rise without four-phonon scattering is more than those collisions' share suggests, partly since it rests on modes with little other scattering, which are sampled coarsely.", "Our own correction for the longest sound waves, which phono3py's mesh samples poorly, gives 12% of the conductivity.", "The grains' walls are taken to scatter every phonon. The conductivity in grains includes 0.38 W/(m K) of tunnelling, which was calculated again with the walls' scattering added to the modes' widths. The values by axis within one grain include tunnelling.", "By the fitted force constants, the lowest optical mode at Γ is 64 cm⁻¹, moving the atoms mostly along a, with 97% of its kinetic energy on Ag (74% on Ag1 and 23% on Ag2); and the lowest mode of the waves that double the cell, at q = (0, 0, 1/2), is 23 cm⁻¹, moving the atoms mostly along b, with 42% of its kinetic energy on Sb, 31% on Ni (21% on Ni2 and 10% on Ni1) and 27% on O (11% on O3 and 11% on O2). Under 40 cm⁻¹ the fit can be off by tens of cm⁻¹, and can hide a weak instability. A mode can be low because its atoms are heavy, so these shares needn't show which atom is held most loosely.", "A separate calculation of its harmonic spectrum, by frozen waves, found no imaginary mode at its own wavevectors."]}, "run_times": {"this_property": ["Drawing of randomly displaced supercells: 5 s on 4 vCPUs (AMD EPYC).", "r²SCAN+U single point, 42 runs (spin-polarised): from 1.8 min (190 atoms, 2 k-points) to 13 min (190 atoms, 9 k-points) on 16 vCPUs (Intel Xeon), summing to 3.0 h.", "PBEsol+U single point, 3 runs (38 atoms, spin-polarised): from 14 s (24 k-points) to 1.9 min (96 k-points) on 16 vCPUs (Intel Xeon), summing to 3.1 min.", "PBEsol+U relaxation (38 atoms, 45 k-points, spin-polarised, 5 steps): 69 s on 16 vCPUs (Intel Xeon).", "PBEsol+U single point with band energies, 2 runs (38 atoms, 96 k-points, spin-polarised): 64 s (bands at 7 k-points) and 2.1 min (bands at 154 k-points) on 16 vCPUs (Intel Xeon).", "PBEsol+U DFPT permittivity and Born charges with their ground state (38 atoms, 96 k-points, further k-points of its own for the field's response, spin-polarised): 24 min on 16 vCPUs (Intel Xeon).", "phono3py and FourPhonon, phonon Boltzmann transport with three-phonon scattering and randomly sampled four-phonon processes, after a fit of force constants to given forces (19 atoms, 378 three-phonon q-points): 7.9 min on 16 vCPUs (Intel Xeon).", "Together these used 58 vCPU-hours."]}}